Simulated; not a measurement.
{"material": "amorphous SiO₂/largely crystalline HfO₂ with an oxide layer of 75% Na and 25% In", "family": "dipole layers between amorphous silica and largely crystalline hafnia", "design": {"dopant": "In", "codopant": "Na", "share": 75}, "added_cations_1e14_per_cm2": {"In": 1.81, "Na": 5.44}, "method": "Learned potentials made this structure. NEP89 quenched the two films, and PET-MAD relaxed them, and then, with every mass set to 25 u, melted the middle of the stack at 5000 K, held it at 3200 K for 4.5 ps, cooled it to 1400 K in 9 ps and then to 100 K, and relaxed it. r²SCAN at 500 eV (PAW, Γ point, dipole correction) then relaxed it for up to 12 steps, towards 0.12 eV/Å. Atoms tagged 0 stayed where the potentials put them, and those tagged 2 moved as one body. The undoped stacks' and crystalline oxides' values were calculated beforehand in the DFT code, with the same PAW files. A threshold shift is the vacuum step of a blank, which is the same stack with a layer of HfO₂, less this stack's.", "check_against_measurements": "This method missed its check: for six elements, differences between mean shifts were 0.32 V off, where 0.25 was allowed and predicting no change gives 0.44. That supports a large change's direction, and not its size. The other quantities are unchecked. No measured shift was compared for In. No measured shift was compared for Na.", "limits": "There is no silicon channel, gate metal or fixed charge, and the layer was put at the interface by hand. The potentials have no explicit long-range electrostatics. PET-MAD's energies favour large dipoles more than r²SCAN's do, so it probably exaggerates differences between layers. The slab's free faces can set its gap. The melt's height is fixed by an assumed volume for each oxide, which the added thickness mostly repeats.", "note": "This is one small glass. Its step scatters from glass to glass by 0.6 to 1.2 V, depending on the layer, so only the mean of many is a prediction. A state's shares are as the DFT code divides it among the atoms, and another division would give other shares.", "zero_of_the_shifts": "The blank only adds HfO₂ to HfO₂, which should shift nothing, yet its vacuum step lies 0.26 ± 0.05 V from that of the stack with no layer, for an unknown cause. So the zero of these shifts is unsure by about that much, and those from the blank were mostly more negative than the measured ones.", "threshold_shift_of_all_cells_V": {"mean": -1.382, "standard_error": 0.087, "cells": 126, "mean_from_the_stack_with_no_layer": -1.115}, "r2SCAN": {"vacuum_step_hafnia_less_silica_eV": 1.819, "slab_gap_eV": 2.541, "highest_filled_state_shares": {"O": 0.95, "Si": 0.0, "Hf": 0.05, "Na": 0.0, "In": 0.0}, "lowest_empty_state_shares": {"O": 0.67, "Si": 0.28, "Hf": 0.0, "Na": 0.03, "In": 0.02}, "threshold_shift_V": -3.446, "largest_force_left_eV_per_angstrom": 0.065, "dopants": {"In": {"effective_coordination_number": 4.11, "oxygen_bond_angstrom": 2.054, "share_of_its_oxygens_on_Si": 0.75, "share_of_its_oxygens_on_Hf": 0.25}, "Na": {"effective_coordination_number": 4.58, "oxygen_bond_angstrom": 2.372, "share_of_its_oxygens_on_Si": 0.59, "share_of_its_oxygens_on_Hf": 0.48}}, "Si_O_Si_bridges": 40, "oxygens_on_one_Si": 16, "O_O_bonds": 0}, "structure_from_the_learned_potentials": {"cell_angstrom": [10.5, 10.5, 28.0], "elements": "O O O Si O Si Si Si O O O O O O Si O Si Si O O O O O O Si O Si O O Si Si Si O Si O O O Si Si O O O O O O O O Si O O O Si O Si O O O O O O Si O Si O Si O Si O Si O Si O O O O O O O Hf O O O O O O Hf Hf Hf O Hf O Hf O O Hf O O O O O O O O O O Hf O O Hf O O O O Hf O Hf Hf O O O O Hf O Hf O O Hf O O O Hf Hf O O Hf Hf Hf Hf O Hf Hf O O Hf O O Na Na Na O Na O O In O Na Na In", "tags": "10100011111111100111100011000101010111110011101110101110000000100111000011211211212212221111122212121121122211221111222221211221111121222221222111111111111111", "positions_angstrom": [[5.505, 7.776, 11.417], [4.009, 0.845, 5.685], [8.569, 2.169, 13.72], [4.506, 9.771, 5.8], [3.148, 3.468, 6.152], [2.521, 4.906, 6.749], [3.032, 4.945, 9.714], [9.251, 2.931, 9.201], [4.702, 10.005, 12.276], [9.447, 5.081, 10.933], [6.531, 1.593, 12.296], [0.29, 8.584, 12.671], [0.174, 3.02, 9.94], [8.084, 6.425, 12.794], [4.684, 0.906, 18.034], [4.399, 2.02, 8.045], [7.486, 9.611, 5.991], [4.272, 2.267, 9.633], [3.463, 1.869, 12.921], [3.799, 0.952, 10.393], [7.384, 9.627, 11.854], [7.993, 0.663, 5.85], [10.472, 0.589, 6.234], [8.596, 8.468, 5.577], [5.898, 9.398, 11.378], [7.014, 5.931, 10.34], [9.773, 7.464, 6.133], [3.448, 8.718, 5.089], [9.188, 4.302, 8.262], [3.492, 0.602, 11.961], [3.411, 1.947, 6.748], [7.976, 5.404, 11.603], [0.634, 7.739, 5.243], [7.029, 1.708, 13.91], [2.069, 1.305, 7.406], [2.111, 10.246, 11.928], [1.561, 5.227, 10.382], [7.08, 9.236, 15.122], [0.399, 4.244, 11.054], [8.187, 2.484, 10.326], [2.666, 6.396, 6.041], [0.243, 10.16, 8.63], [9.16, 8.423, 10.037], [3.17, 3.376, 9.993], [0.605, 3.672, 12.529], [9.349, 5.873, 6.06], [5.904, 9.803, 9.759], [1.609, 8.683, 11.757], [5.853, 8.31, 14.54], [8.902, 1.745, 8.128], [5.687, 2.854, 10.152], [9.834, 4.478, 6.774], [4.259, 5.78, 10.357], [6.863, 2.739, 11.239], [6.172, 2.897, 14.539], [1.863, 9.152, 6.929], [10.144, 7.732, 7.71], [6.03, 9.548, 5.218], [9.42, 3.087, 5.968], [0.948, 4.583, 6.923], [9.185, 1.55, 6.528], [3.348, 5.159, 8.106], [5.57, 6.676, 10.206], [7.209, 9.273, 7.554], [2.166, 7.961, 5.815], [5.753, 0.622, 19.25], [10.49, 8.616, 9.186], [7.168, 4.088, 12.062], [1.078, 0.036, 7.29], [4.611, 9.432, 7.398], [5.838, 8.989, 8.352], [5.655, 7.423, 8.741], [4.453, 10.049, 17.206], [8.253, 0.678, 18.47], [1.72, 4.369, 22.859], [3.472, 7.474, 15.337], [0.637, 7.718, 19.276], [4.159, 0.86, 22.909], [10.302, 2.803, 14.285], [8.801, 2.651, 17.165], [1.755, 2.623, 20.902], [8.45, 4.385, 19.063], [1.719, 0.869, 22.855], [6.972, 7.864, 22.86], [9.98, 4.373, 15.343], [5.597, 4.364, 21.386], [0.348, 4.366, 21.383], [8.265, 6.112, 22.483], [0.617, 4.446, 19.26], [7.284, 2.759, 18.55], [5.498, 6.221, 17.15], [2.005, 6.156, 18.83], [5.797, 4.359, 19.28], [4.162, 4.362, 22.91], [5.596, 0.862, 21.387], [9.41, 0.865, 22.911], [0.153, 1.217, 15.359], [1.757, 9.614, 20.901], [3.251, 1.343, 18.579], [9.412, 4.364, 22.909], [8.648, 6.174, 17.163], [3.168, 7.577, 18.136], [9.728, 2.617, 21.093], [3.149, 4.441, 18.476], [0.804, 2.864, 17.232], [8.263, 9.612, 22.485], [9.733, 9.617, 21.096], [4.48, 2.612, 21.096], [7.166, 9.473, 18.789], [3.605, 4.039, 15.707], [7.007, 6.115, 20.9], [9.731, 6.115, 21.09], [10.29, 9.518, 17.033], [4.829, 4.248, 17.242], [5.825, 7.903, 19.123], [9.842, 4.42, 17.47], [8.262, 2.614, 22.486], [4.482, 9.611, 21.093], [7.008, 9.609, 20.902], [6.971, 4.366, 22.856], [1.721, 7.863, 22.853], [4.306, 7.344, 13.565], [1.758, 6.111, 20.897], [9.92, 7.717, 17.719], [8.524, 8.768, 14.581], [4.482, 6.112, 21.093], [0.346, 0.868, 21.386], [8.405, 7.917, 18.989], [0.568, 1.089, 19.149], [5.434, 2.211, 17.404], [10.056, 1.05, 17.393], [1.892, 2.757, 18.843], [9.413, 7.862, 22.906], [6.895, 9.021, 16.75], [0.349, 7.863, 21.381], [5.6, 7.862, 21.386], [3.013, 6.111, 22.482], [3.012, 2.614, 22.484], [4.162, 7.861, 22.91], [7.094, 5.972, 18.606], [3.013, 9.611, 22.484], [7.005, 2.613, 20.903], [6.969, 0.863, 22.856], [4.642, 8.026, 16.917], [6.86, 4.238, 17.116], [2.758, 7.738, 12.358], [7.656, 5.12, 15.112], [0.198, 9.599, 14.761], [2.184, 9.664, 18.748], [0.746, 6.124, 17.228], [8.268, 0.04, 9.849], [6.848, 0.307, 14.69], [1.282, 8.31, 10.148], [8.797, 8.329, 12.54], [4.525, 5.465, 13.321], [1.971, 5.622, 15.41], [8.52, 6.52, 8.848], [4.327, 3.485, 13.889]]}, "structure_after_r2SCAN": {"cell_angstrom": [10.5, 10.5, 28.0], "elements": "O O O Si O Si Si Si O O O O O O Si O Si Si O O O O O O Si O Si O O Si Si Si O Si O O O Si Si O O O O O O O O Si O O O Si O Si O O O O O O Si O Si O Si O Si O Si O Si O O O O O O O Hf O O O O O O Hf Hf Hf O Hf O Hf O O Hf O O O O O O O O O O Hf O O Hf O O O O Hf O Hf Hf O O O O Hf O Hf O O Hf O O O Hf Hf O O Hf Hf Hf Hf O Hf Hf O O Hf O O Na Na Na O Na O O In O Na Na In", "tags": "10100011111111100111100011000101010111110011101110101110000000100111000011211211212212221111122212121121122211221111222221211221111121222221222111111111111111", "positions_angstrom": [[5.577, 7.781, 11.364], [4.009, 0.845, 5.685], [8.573, 2.196, 13.53], [4.506, 9.771, 5.8], [3.148, 3.468, 6.152], [2.521, 4.906, 6.749], [3.06, 4.95, 9.715], [9.27, 2.93, 9.195], [4.719, 9.994, 12.217], [9.466, 5.048, 10.867], [6.512, 1.562, 12.186], [0.362, 8.458, 12.583], [0.216, 3.011, 9.883], [8.131, 6.415, 12.722], [4.562, 0.987, 17.744], [4.399, 2.02, 8.045], [7.486, 9.611, 5.991], [4.285, 2.267, 9.632], [3.452, 1.85, 12.824], [3.806, 0.929, 10.332], [7.452, 9.64, 11.791], [7.993, 0.663, 5.85], [10.472, 0.589, 6.234], [8.596, 8.468, 5.577], [5.952, 9.403, 11.365], [7.048, 5.91, 10.277], [9.773, 7.464, 6.133], [3.448, 8.718, 5.089], [9.188, 4.302, 8.262], [3.497, 0.563, 11.9], [3.411, 1.947, 6.748], [8.001, 5.388, 11.549], [0.634, 7.739, 5.243], [7.046, 1.718, 13.789], [2.069, 1.305, 7.406], [2.129, 10.187, 11.846], [1.573, 5.244, 10.323], [7.111, 9.235, 14.933], [0.433, 4.242, 10.994], [8.22, 2.476, 10.314], [2.666, 6.396, 6.041], [0.243, 10.16, 8.63], [9.188, 8.411, 10.03], [3.191, 3.382, 9.998], [0.683, 3.672, 12.451], [9.349, 5.873, 6.06], [5.927, 9.816, 9.739], [1.676, 8.61, 11.675], [6.037, 8.315, 14.12], [8.902, 1.745, 8.128], [5.715, 2.87, 10.078], [9.834, 4.478, 6.774], [4.299, 5.769, 10.334], [6.873, 2.74, 11.186], [6.161, 2.897, 14.384], [1.863, 9.152, 6.929], [10.144, 7.732, 7.71], [6.03, 9.548, 5.218], [9.42, 3.087, 5.968], [0.948, 4.583, 6.923], [9.185, 1.55, 6.528], [3.348, 5.159, 8.106], [5.608, 6.666, 10.192], [7.209, 9.273, 7.554], [2.166, 7.961, 5.815], [5.632, 0.698, 18.955], [10.509, 8.61, 9.177], [7.172, 4.09, 11.996], [1.078, 0.036, 7.29], [4.611, 9.432, 7.398], [5.838, 8.989, 8.352], [5.655, 7.423, 8.741], [4.362, 10.143, 16.891], [8.14, 0.74, 18.191], [1.578, 4.443, 22.576], [3.521, 7.56, 15.167], [0.466, 7.758, 18.997], [4.017, 0.934, 22.626], [10.288, 2.843, 14.177], [8.689, 2.71, 16.875], [1.613, 2.696, 20.62], [8.33, 4.435, 18.799], [1.577, 0.943, 22.573], [6.83, 7.938, 22.577], [9.865, 4.47, 15.086], [5.455, 4.437, 21.103], [0.206, 4.44, 21.101], [8.123, 6.186, 22.201], [0.478, 4.512, 18.963], [7.163, 2.816, 18.278], [5.385, 6.268, 16.919], [1.839, 6.211, 18.574], [5.669, 4.418, 19.003], [4.02, 4.436, 22.627], [5.454, 0.935, 21.104], [9.268, 0.939, 22.629], [0.118, 1.2, 15.139], [1.615, 9.688, 20.619], [3.121, 1.419, 18.272], [9.27, 4.438, 22.627], [8.514, 6.214, 16.887], [3.001, 7.679, 17.976], [9.586, 2.691, 20.811], [3.013, 4.52, 18.219], [0.702, 2.936, 16.914], [8.121, 9.686, 22.202], [9.591, 9.691, 20.813], [4.338, 2.686, 20.814], [7.085, 9.555, 18.556], [3.46, 4.1, 15.479], [6.865, 6.188, 20.618], [9.589, 6.188, 20.808], [10.236, 9.578, 16.841], [4.706, 4.329, 17.025], [5.647, 8.037, 18.819], [9.719, 4.483, 17.201], [8.12, 2.688, 22.204], [4.34, 9.685, 20.811], [6.866, 9.682, 20.62], [6.829, 4.44, 22.574], [1.579, 7.937, 22.57], [4.399, 7.336, 13.457], [1.616, 6.185, 20.615], [9.78, 7.768, 17.438], [8.617, 8.8, 14.51], [4.34, 6.186, 20.811], [0.204, 0.942, 21.104], [8.262, 7.958, 18.719], [0.444, 1.182, 18.867], [5.308, 2.296, 17.122], [9.942, 1.102, 17.136], [1.767, 2.833, 18.562], [9.271, 7.936, 22.623], [6.797, 9.011, 16.521], [0.206, 7.937, 21.099], [5.458, 7.935, 21.104], [2.87, 6.185, 22.199], [2.87, 2.687, 22.202], [4.02, 7.935, 22.627], [6.998, 6.01, 18.343], [2.871, 9.684, 22.201], [6.863, 2.686, 20.621], [6.826, 0.937, 22.574], [4.544, 8.102, 16.897], [6.749, 4.298, 16.868], [2.854, 7.67, 12.19], [7.516, 5.179, 14.882], [0.356, 9.588, 14.639], [1.971, 9.755, 18.46], [0.627, 6.208, 16.931], [8.309, 0.047, 9.869], [6.902, 0.32, 14.56], [1.335, 8.274, 10.052], [8.849, 8.32, 12.501], [4.686, 5.459, 13.207], [1.861, 5.719, 15.126], [8.59, 6.504, 8.877], [4.316, 3.49, 13.761]]}, "run_times": ["melt and quench of 2 cells with the learned potential PET-MAD, 64 runs (158 atoms): 2,750 to 7,012 s each on 4 vCPUs (AMD EPYC, Intel Xeon).", "r²SCAN relaxation, 126 runs (158 atoms): 117 to 786 s each on 16 vCPUs (AMD EPYC, Intel Xeon).", "HSE06 single point, 4 runs (158 atoms): 365 to 646 s each on 16 vCPUs (AMD EPYC)."]}